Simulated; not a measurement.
{"formula": "Na2ZnAlF7", "space_group": "Imma", "property": "Seebeck coefficient against doping and temperature", "of": {"carriers": "holes"}, "method": {"name": "Boltzmann equation at a constant relaxation time, on r²SCAN's bands with spin–orbit coupling", "program": "The DFT code and BoltzTraP2 26.3.1", "known_error": "In our only tests with gaps over 1 eV in r²SCAN, on three oxides and TiCoSb, whose gaps reach 2.2 eV, it fell short of all 14 measured coefficients, typically by a third."}, "notes": ["BoltzTraP2 interpolated the bands from 113 k-points that symmetry leaves distinct, and misses further points near the edges by about 1 meV.", "Each mass is that of one parabolic band with as many holes and the same conductivity or Seebeck coefficient.", "The values without an axis are for grains of all orientations side by side.", "While one sign of carrier conducts, the coefficient depends on how the relaxation time changes with energy, and not on its length. The second set of values has scattering in proportion to the density of states, which in doped crystals missed measurements by more, nearly always falling short, and sometimes had the wrong sign.", "The highest power factor is sought among the dopings of 10¹⁷ to 10²¹ per cm³ that give the coefficient the carriers' own sign, and leave the Fermi level within 0.5 eV of the gap.", "Doping only moves the Fermi level in the static crystal's bands, which is crude at 10²¹ per cm³. Phonon drag and polarons are left out, and whether the crystal can be so doped or so heated isn't calculated.", "The remaining notes are on the crystal's structure and ground state.", "The gap of a halide in r²SCAN is typically 25 to 35% too narrow, by our tests."], "values": {"net_doping_per_cm3": [1e+18, 1e+19, 1e+20, 1e+21], "seebeck_coefficient_microvolt_per_K": {"300 K": [668, 470, 276, 107], "600 K": [745, 546, 349, 155], "900 K": [772, 574, 375, 175]}, "seebeck_coefficient_with_scattering_by_density_of_states_microvolt_per_K": {"300 K": [598, 400, 212, 86], "600 K": [715, 517, 322, 152], "900 K": [763, 565, 368, 177]}, "seebeck_coefficient_by_axis_microvolt_per_K": {"a": {"300 K": [679, 481, 287, 117], "600 K": [757, 559, 361, 166], "900 K": [781, 583, 384, 182]}, "b": {"300 K": [651, 453, 259, 84], "600 K": [714, 516, 317, 118], "900 K": [742, 544, 346, 145]}, "c": {"300 K": [634, 436, 242, 68], "600 K": [698, 500, 302, 105], "900 K": [728, 530, 332, 131]}}, "conductivity_over_relaxation_time_1e18_per_ohm_m_s": {"300 K": [0.0088, 0.088, 0.86, 7.7], "600 K": [0.0076, 0.076, 0.75, 7.0], "900 K": [0.0067, 0.067, 0.67, 6.3]}, "conductivity_over_relaxation_time_by_axis_1e18_per_ohm_m_s": {"a": {"300 K": [0.018, 0.18, 1.8, 17], "600 K": [0.017, 0.17, 1.7, 17], "900 K": [0.016, 0.16, 1.6, 15]}, "b": {"300 K": [0.0051, 0.051, 0.5, 3.9], "600 K": [0.0037, 0.037, 0.36, 2.9], "900 K": [0.0028, 0.028, 0.28, 2.3]}, "c": {"300 K": [0.0034, 0.033, 0.32, 2.1], "600 K": [0.0021, 0.021, 0.2, 1.5], "900 K": [0.0015, 0.015, 0.15, 1.2]}}, "fermi_level_below_the_valence_band_top_eV": {"300 K": [-0.13, -0.07, -0.01, 0.08], "600 K": [-0.33, -0.21, -0.09, 0.06], "900 K": [-0.54, -0.36, -0.18, 0.03]}, "conductivity_mass_in_electron_masses": {"300 K": [3.2, 3.2, 3.3, 3.7], "600 K": [3.7, 3.7, 3.8, 4.0], "900 K": [4.2, 4.2, 4.2, 4.5]}, "seebeck_mass_in_electron_masses": {"300 K": [3.9, 3.9, 3.9, 3.9], "600 K": [3.5, 3.5, 3.5, 3.2], "900 K": [2.9, 2.9, 2.9, 2.6]}, "highest_power_factor_over_relaxation_time_1e10_W_per_m_K2_s": {"300 K": 9.7, "600 K": 17, "900 K": 19}, "doping_at_that_power_factor_per_cm3": {"300 K": 5e+20, "600 K": 8e+20, "900 K": 9e+20}, "seebeck_coefficient_at_that_power_factor_microvolt_per_K": {"300 K": 151, "600 K": 177, "900 K": 188}, "gap_of_these_bands_eV": 5.64}, "structure": {"cell": {"a": 7.052, "b": 10.104, "c": 7.352}, "sites": [["Na", "4a", 0, 0, 0], ["Na", "4c", 0.25, 0.25, 0.25], ["Zn", "4d", 0.25, 0.25, 0.75], ["Al", "4b", 0, 0, 0.5], ["F", "4e", 0, 0.25, 0.8745], ["F", "8h", 0, 0.0829, 0.278], ["F", "16j", 0.1862, 0.112, 0.5638]], "relaxed_in": "r²SCAN", "starting_structure": "a measured one from the Crystallography Open Database"}, "ground_state": {"method": "r²SCAN", "program": "dft", "energy_above_hull_meV_per_atom": 7, "magnetic_order": "none"}, "notes_on_the_results": {"notes": ["The bands have a gap of 5.64 eV, against a gap of 5.64 eV without spin–orbit coupling.", "Within 0.3 eV of their top, the valence bands have maxima at Γ (one valley)."]}, "run_times": {"this_property": ["r²SCAN+SOC single point with band energies, 3 runs (22 atoms, 45 k-points): from 20 s (bands at 25 k-points) to 41 s (bands at 78 k-points) on 16 vCPUs (Intel Xeon), summing to 90 s.", "BoltzTraP2, band interpolation and Boltzmann transport (22 atoms, 5 bands, 113 irreducible k-points): 5 s on 4 vCPUs (AMD EPYC).", "BoltzTraP2, band interpolation and search for valleys (22 atoms, 5 bands, 113 irreducible k-points): 3 s on 4 vCPUs (AMD EPYC).", "Together these used 25 vCPU-minutes."]}}